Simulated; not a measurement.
{"series": "On NiF₂(110), one Ni atom takes one HCOO after another", "what_changes": "their number", "about": "These values are gathered from the members' own records, and the series may have further members that aren't given here. A pair of members is compared in the methods that have both. The methods disagree on it if two put it in opposite orders, each by more than any stated margin, and it's otherwise too close to tell if one is within that margin. Signs are counted likewise. A percentage is null where the mean size is within the margin. Agreement between methods doesn't show that they're right.", "quantities": [{"quantity": "the energy to take up the last ligand from its acid, in eV", "methods_and_checks": ["A model of a step in thermal atomic layer etching. Materials and reagents are varied systematically, so this pair needn't be a known or workable etch. Each value is the energy of its equation's right side less the left, so a large positive one is a very unfavourable step. What isn't in square brackets is a gas. Each gas is the one written molecule, though some would condense or form dimers, as those of Al and Ga do strongly. Plane-wave PAW DFT, with no zero-point terms. Learned potentials proposed the structures, r²SCAN+rVV10 converged them, and any other method is a single point on those. RPBE has no dispersion term, so can put a state that dispersion binds, as it does a large adsorbed molecule, far too high. This sort missed our check against the temperatures at which chlorosilanes and TiCl₄ begin to etch fluoride powders, which tests only an order. Over 17 cases, the energy of an atom's whole removal from one flat face in r²SCAN+rVV10 put 28 of 38 like pairs (74%) in the measured order, where the mark was 75% and chance gives 50%. Those cases rest on seven slabs, and no other ligand or sort of surface was tested. With two or more ligands on the atom, one search alone can miss a far lower form. "], "members": [{"member": "1", "note": "[surface] + HCOOH → [Ni with 1 HCOO] + HF.", "r²SCAN+rVV10": -0.79, "HSE06-D3(BJ)": -0.67, "rev-vdW-DF2": -0.7, "RPBE": -0.21, "ωB97M-V": -0.81}, {"member": "2", "note": "[Ni with 1 HCOO] + HCOOH → [Ni with 2 HCOO] + HF. With 2 HCOO, a form with a ligand on a neighbouring atom may lie lower.", "r²SCAN+rVV10": -0.39, "HSE06-D3(BJ)": -0.25, "rev-vdW-DF2": -0.36, "RPBE": 0.25, "ωB97M-V": -0.35}], "agreement": {"margin": 0.03, "all methods but RPBE": {"on_each_member's_sign": {"agree": 2, "disagree": 0}, "on_each_pair's_order": {"agree": 1, "disagree": 0}}, "all methods": {"on_each_member's_sign": {"agree": 1, "disagree": 1}, "on_each_pair's_order": {"agree": 1, "disagree": 0}}, "HSE06-D3(BJ) against r²SCAN+rVV10": {"on_each_member's_sign": {"agree": 2, "disagree": 0}, "on_each_pair's_order": {"agree": 1, "disagree": 0}, "mean_difference": 0.13, "mean_absolute_difference_as_percent_of_the_mean_size": 22.0, "mean_absolute_difference_in_changes_between_members_as_percent_of_their_mean_size": 5.0}, "rev-vdW-DF2 against r²SCAN+rVV10": {"on_each_member's_sign": {"agree": 2, "disagree": 0}, "on_each_pair's_order": {"agree": 1, "disagree": 0}, "mean_difference": 0.06, "mean_absolute_difference_as_percent_of_the_mean_size": 10.2, "mean_absolute_difference_in_changes_between_members_as_percent_of_their_mean_size": 15.0}, "ωB97M-V against r²SCAN+rVV10": {"on_each_member's_sign": {"agree": 2, "disagree": 0}, "on_each_pair's_order": {"agree": 1, "disagree": 0}, "mean_difference": 0.01, "mean_absolute_difference_as_percent_of_the_mean_size": 5.1, "mean_absolute_difference_in_changes_between_members_as_percent_of_their_mean_size": 15.0}, "RPBE against r²SCAN+rVV10": {"on_each_member's_sign": {"agree": 1, "disagree": 1}, "on_each_pair's_order": {"agree": 1, "disagree": 0}, "mean_difference": 0.61, "mean_absolute_difference_as_percent_of_the_mean_size": 103.4, "mean_absolute_difference_in_changes_between_members_as_percent_of_their_mean_size": 15.0}}}, {"quantity": "the energy for the atom to leave with its ligands, in eV", "methods_and_checks": ["A model of a step in thermal atomic layer etching. Materials and reagents are varied systematically, so this pair needn't be a known or workable etch. Each value is the energy of its equation's right side less the left, so a large positive one is a very unfavourable step. What isn't in square brackets is a gas. Each gas is the one written molecule, though some would condense or form dimers, as those of Al and Ga do strongly. Plane-wave PAW DFT, with no zero-point terms. Learned potentials proposed the structures, r²SCAN+rVV10 converged them, and any other method is a single point on those. RPBE has no dispersion term, so can put a state that dispersion binds, as it does a large adsorbed molecule, far too high. This sort missed our check against the temperatures at which chlorosilanes and TiCl₄ begin to etch fluoride powders, which tests only an order. Over 17 cases, the energy of an atom's whole removal from one flat face in r²SCAN+rVV10 put 28 of 38 like pairs (74%) in the measured order, where the mark was 75% and chance gives 50%. Those cases rest on seven slabs, and no other ligand or sort of surface was tested. With two or more ligands on the atom, one search alone can miss a far lower form. "], "members": [{"member": "1", "note": "[Ni with 1 HCOO] → [vacancy] + NiF(HCOO). In r²SCAN+rVV10 the vacancy can heal by 0.9 eV. HSE06-D3(BJ) is less sure here.", "r²SCAN+rVV10": 5.99, "HSE06-D3(BJ)": 5.43, "rev-vdW-DF2": 4.58, "RPBE": 2.81, "ωB97M-V": 5.97}, {"member": "2", "note": "[Ni with 2 HCOO] → [vacancy] + Ni(HCOO)₂. With 2 HCOO, a form with a ligand on a neighbouring atom may lie lower. In r²SCAN+rVV10 another spin of Ni(HCOO)₂ lies within 0.3 eV, which the other methods didn't calculate and may prefer. In r²SCAN+rVV10 the vacancy can heal by 0.9 eV. HSE06-D3(BJ) is less sure here.", "r²SCAN+rVV10": 5.87, "HSE06-D3(BJ)": 5.22, "rev-vdW-DF2": 4.58, "RPBE": 2.31, "ωB97M-V": 5.86}], "agreement": {"margin": 0.03, "all methods but RPBE": {"on_each_member's_sign": {"agree": 2, "disagree": 0}, "on_each_pair's_order": {"agree": 0, "disagree": 0, "too_close_to_tell": 1}}, "all methods": {"on_each_member's_sign": {"agree": 2, "disagree": 0}, "on_each_pair's_order": {"agree": 0, "disagree": 0, "too_close_to_tell": 1}}, "HSE06-D3(BJ) against r²SCAN+rVV10": {"on_each_member's_sign": {"agree": 2, "disagree": 0}, "on_each_pair's_order": {"agree": 1, "disagree": 0}, "mean_difference": -0.605, "mean_absolute_difference_as_percent_of_the_mean_size": 10.2, "mean_absolute_difference_in_changes_between_members_as_percent_of_their_mean_size": 75.0}, "rev-vdW-DF2 against r²SCAN+rVV10": {"on_each_member's_sign": {"agree": 2, "disagree": 0}, "on_each_pair's_order": {"agree": 0, "disagree": 0, "too_close_to_tell": 1}, "mean_difference": -1.35, "mean_absolute_difference_as_percent_of_the_mean_size": 22.8, "mean_absolute_difference_in_changes_between_members_as_percent_of_their_mean_size": 100.0}, "ωB97M-V against r²SCAN+rVV10": {"on_each_member's_sign": {"agree": 2, "disagree": 0}, "on_each_pair's_order": {"agree": 1, "disagree": 0}, "mean_difference": -0.015, "mean_absolute_difference_as_percent_of_the_mean_size": 0.3, "mean_absolute_difference_in_changes_between_members_as_percent_of_their_mean_size": 8.3}, "RPBE against r²SCAN+rVV10": {"on_each_member's_sign": {"agree": 2, "disagree": 0}, "on_each_pair's_order": {"agree": 1, "disagree": 0}, "mean_difference": -3.37, "mean_absolute_difference_as_percent_of_the_mean_size": 56.8, "mean_absolute_difference_in_changes_between_members_as_percent_of_their_mean_size": 316.7}}}, {"quantity": "the energy of the whole removal from this site, in eV", "methods_and_checks": ["A model of a step in thermal atomic layer etching. Materials and reagents are varied systematically, so this pair needn't be a known or workable etch. Each value is the energy of its equation's right side less the left, so a large positive one is a very unfavourable step. What isn't in square brackets is a gas. Each gas is the one written molecule, though some would condense or form dimers, as those of Al and Ga do strongly. Plane-wave PAW DFT, with no zero-point terms. Learned potentials proposed the structures, r²SCAN+rVV10 converged them, and any other method is a single point on those. RPBE has no dispersion term, so can put a state that dispersion binds, as it does a large adsorbed molecule, far too high. This sort missed our check against the temperatures at which chlorosilanes and TiCl₄ begin to etch fluoride powders, which tests only an order. Over 17 cases, the energy of an atom's whole removal from one flat face in r²SCAN+rVV10 put 28 of 38 like pairs (74%) in the measured order, where the mark was 75% and chance gives 50%. Those cases rest on seven slabs, and no other ligand or sort of surface was tested. With two or more ligands on the atom, one search alone can miss a far lower form. "], "members": [{"member": "1", "note": "[surface] + HCOOH → [vacancy] + NiF(HCOO) + HF. In r²SCAN+rVV10 the vacancy can heal by 0.9 eV. HSE06-D3(BJ) is less sure here.", "r²SCAN+rVV10": 5.2, "HSE06-D3(BJ)": 4.76, "rev-vdW-DF2": 3.88, "RPBE": 2.6, "ωB97M-V": 5.16}, {"member": "2", "note": "[surface] + 2 HCOOH → [vacancy] + Ni(HCOO)₂ + 2 HF. In r²SCAN+rVV10 another spin of Ni(HCOO)₂ lies within 0.3 eV, which the other methods didn't calculate and may prefer. In r²SCAN+rVV10 the vacancy can heal by 0.9 eV. HSE06-D3(BJ) is less sure here.", "r²SCAN+rVV10": 4.7, "HSE06-D3(BJ)": 4.3, "rev-vdW-DF2": 3.52, "RPBE": 2.34, "ωB97M-V": 4.71}], "agreement": {"margin": 0.03, "all methods but RPBE": {"on_each_member's_sign": {"agree": 2, "disagree": 0}, "on_each_pair's_order": {"agree": 1, "disagree": 0}}, "all methods": {"on_each_member's_sign": {"agree": 2, "disagree": 0}, "on_each_pair's_order": {"agree": 1, "disagree": 0}}, "HSE06-D3(BJ) against r²SCAN+rVV10": {"on_each_member's_sign": {"agree": 2, "disagree": 0}, "on_each_pair's_order": {"agree": 1, "disagree": 0}, "mean_difference": -0.42, "mean_absolute_difference_as_percent_of_the_mean_size": 8.5, "mean_absolute_difference_in_changes_between_members_as_percent_of_their_mean_size": 8.0}, "rev-vdW-DF2 against r²SCAN+rVV10": {"on_each_member's_sign": {"agree": 2, "disagree": 0}, "on_each_pair's_order": {"agree": 1, "disagree": 0}, "mean_difference": -1.25, "mean_absolute_difference_as_percent_of_the_mean_size": 25.3, "mean_absolute_difference_in_changes_between_members_as_percent_of_their_mean_size": 28.0}, "ωB97M-V against r²SCAN+rVV10": {"on_each_member's_sign": {"agree": 2, "disagree": 0}, "on_each_pair's_order": {"agree": 1, "disagree": 0}, "mean_difference": -0.015, "mean_absolute_difference_as_percent_of_the_mean_size": 0.5, "mean_absolute_difference_in_changes_between_members_as_percent_of_their_mean_size": 10.0}, "RPBE against r²SCAN+rVV10": {"on_each_member's_sign": {"agree": 2, "disagree": 0}, "on_each_pair's_order": {"agree": 1, "disagree": 0}, "mean_difference": -2.48, "mean_absolute_difference_as_percent_of_the_mean_size": 50.1, "mean_absolute_difference_in_changes_between_members_as_percent_of_their_mean_size": 48.0}}}, {"quantity": "the energy of the whole removal from the bulk crystal, in eV", "methods_and_checks": ["A model of a step in thermal atomic layer etching. Materials and reagents are varied systematically, so this pair needn't be a known or workable etch. Each value is the energy of its equation's right side less the left, so a large positive one is a very unfavourable step. What isn't in square brackets is a gas. Each gas is the one written molecule, though some would condense or form dimers, as those of Al and Ga do strongly. Plane-wave PAW DFT, with no zero-point terms. Learned potentials proposed the structures, r²SCAN+rVV10 converged them, and any other method is a single point on those. RPBE has no dispersion term, so can put a state that dispersion binds, as it does a large adsorbed molecule, far too high. This sort missed our check against the temperatures at which chlorosilanes and TiCl₄ begin to etch fluoride powders, which tests only an order. Over 17 cases, the energy of an atom's whole removal from one flat face in r²SCAN+rVV10 put 28 of 38 like pairs (74%) in the measured order, where the mark was 75% and chance gives 50%. Those cases rest on seven slabs, and no other ligand or sort of surface was tested. With two or more ligands on the atom, one search alone can miss a far lower form. "], "members": [{"member": "1", "note": "[Ni's share of the crystal] + HCOOH → NiF(HCOO) + HF.", "r²SCAN+rVV10": 3.24, "HSE06-D3(BJ)": 2.94, "rev-vdW-DF2": 2.36, "RPBE": 1.51, "ωB97M-V": 3.17}, {"member": "2", "note": "[Ni's share of the crystal] + 2 HCOOH → Ni(HCOO)₂ + 2 HF. In r²SCAN+rVV10 another spin of Ni(HCOO)₂ lies within 0.3 eV, which the other methods didn't calculate and may prefer.", "r²SCAN+rVV10": 2.73, "HSE06-D3(BJ)": 2.48, "rev-vdW-DF2": 2.0, "RPBE": 1.25, "ωB97M-V": 2.72}], "agreement": {"margin": 0.03, "all methods but RPBE": {"on_each_member's_sign": {"agree": 2, "disagree": 0}, "on_each_pair's_order": {"agree": 1, "disagree": 0}}, "all methods": {"on_each_member's_sign": {"agree": 2, "disagree": 0}, "on_each_pair's_order": {"agree": 1, "disagree": 0}}, "HSE06-D3(BJ) against r²SCAN+rVV10": {"on_each_member's_sign": {"agree": 2, "disagree": 0}, "on_each_pair's_order": {"agree": 1, "disagree": 0}, "mean_difference": -0.275, "mean_absolute_difference_as_percent_of_the_mean_size": 9.2, "mean_absolute_difference_in_changes_between_members_as_percent_of_their_mean_size": 9.8}, "rev-vdW-DF2 against r²SCAN+rVV10": {"on_each_member's_sign": {"agree": 2, "disagree": 0}, "on_each_pair's_order": {"agree": 1, "disagree": 0}, "mean_difference": -0.805, "mean_absolute_difference_as_percent_of_the_mean_size": 27.0, "mean_absolute_difference_in_changes_between_members_as_percent_of_their_mean_size": 29.4}, "ωB97M-V against r²SCAN+rVV10": {"on_each_member's_sign": {"agree": 2, "disagree": 0}, "on_each_pair's_order": {"agree": 1, "disagree": 0}, "mean_difference": -0.04, "mean_absolute_difference_as_percent_of_the_mean_size": 1.3, "mean_absolute_difference_in_changes_between_members_as_percent_of_their_mean_size": 11.8}, "RPBE against r²SCAN+rVV10": {"on_each_member's_sign": {"agree": 2, "disagree": 0}, "on_each_pair's_order": {"agree": 1, "disagree": 0}, "mean_difference": -1.6, "mean_absolute_difference_as_percent_of_the_mean_size": 53.8, "mean_absolute_difference_in_changes_between_members_as_percent_of_their_mean_size": 49.0}}}]}